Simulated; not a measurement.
{"formula": "Y2AgS", "space_group": "Cmcm", "property": "Bader charges", "method": {"name": "r²SCAN, with Bader's analysis of the density", "program": "our DFT code", "known_error": "In our tests on over 100 crystals, our DFT code's and VASP's mean charges of an element differed by 0.01 e in the median, and by about 0.3 e at most, in perchlorates, where our DFT code's match a calculation with all the electrons."}, "notes": ["Sites are numbered by element in the order of the structure's list, and are given only where an element's atoms differ by 0.05 e or more.", "A Bader charge is not an oxidation state: in a salt it's usually smaller, and in an alloy it also counts how the atoms share the space.", "Our own script averages the atoms' charges, and gives any maximum of the density on a bond between two like atoms of a non-metal or metalloid to those atoms.", "Electrons between the atoms, as in an electride, count as an atom's unless the density has a maximum there."], "structure": {"cell": {"a": 3.964, "b": 23.057, "c": 4.04}, "sites": [["Y", "4c", 0, 0.0751, 0.25], ["Y", "4c", 0, 0.312, 0.25], ["Ag", "4c", 0, 0.4577, 0.25], ["S", "4c", 0, 0.1938, 0.25]], "relaxed_in": "r²SCAN", "starting_structure": "a calculated one from the Alexandria database"}, "values": {"mean_charges_e": {"Y": 1.67, "Ag": -1.61, "S": -1.72}, "charges_of_unlike_sites_e": {"Y1": 1.63, "Y2": 1.71}, "mean_basin_volumes_Å3": {"Y": 16.8, "Ag": 30.7, "S": 28.1}}, "ground_state": {"method": "r²SCAN", "program": "our DFT code", "energy_above_hull_meV_per_atom": 4, "magnetic_order": "none"}, "run_times": {"this_property": ["Our DFT code, r²SCAN single point with Bader charges (8 atoms, 560 k-points): 25 s on 4 vCPUs (AMD EPYC)."]}}